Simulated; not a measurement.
{"formula": "GeSiON2", "space_group": "P2_1", "property": "elastic stiffness", "method": {"name": "r²SCAN, from the stresses under strains of about 1% with the atoms relaxed, at 0 K", "program": "dft", "known_error": "In our tests of r²SCAN on semiconductors and insulators without moments, the bulk modulus was typically 6% from the measured one (167 crystals), and the shear modulus 4%, mostly too high (57)."}, "notes": ["The constants are the independent ones, in Voigt's notation, with x along a and y in the plane of a and b.", "The first three moduli are a polycrystal's, as Hill's means of Reuss's and Voigt's bounds, and they give the sound speeds and the Debye temperature. The hydrostatic bulk modulus is a single crystal's, in the limit of zero pressure. The minimum conductivity is Cahill's estimate of what vibrations alone would carry in the same solid fully disordered, at high temperature, and isn't the crystal's.", "An elastically stable crystal can still have unstable vibrations.", "The remaining notes are on the crystal's structure and ground state.", "The gap in r²SCAN is typically 20 to 30% too narrow, by our tests."], "structure": {"cell": {"a": 5.355, "b": 4.981, "c": 5.374, "beta": 116.65}, "sites": [["Ge", "2a", 0.0245, 0, 0.177], ["Si", "2a", 0.3326, 0.4985, 0.4774], ["O", "2a", 0.2353, 0.4326, 0.7171], ["N", "2a", 0.0929, 0.3566, 0.1696], ["N", "2a", 0.3498, 0.8371, 0.4203]], "relaxed_in": "r²SCAN", "starting_structure": "a calculated one from the Materials Project"}, "values": {"bulk_modulus_GPa": 104, "shear_modulus_GPa": 81.7, "young_modulus_GPa": 194, "poisson_ratio": 0.19, "elastically_stable": true, "elastic_constants_GPa": {"C11": 218, "C12": 38.4, "C13": 66.6, "C22": 292, "C23": 20.9, "C33": 184, "C44": 102, "C55": 74.3, "C66": 70.9, "C15": -17.1, "C25": -5.4, "C35": 0.6, "C46": 33.7}, "density_g_per_cm3": 3.75, "hydrostatic_bulk_modulus_GPa": 103, "bulk_modulus_bounds_GPa": [103, 105], "shear_modulus_bounds_GPa": [76.2, 87.3], "universal_anisotropy_index": 0.76, "bulk_over_shear_modulus": 1.27, "young_moduli_along_x_y_z_GPa": [187, 285, 162], "linear_compressibilities_along_x_y_z_per_TPa": [2.92, 2.76, 4.07], "longitudinal_sound_speed_km_per_s": 7.53, "transverse_sound_speed_km_per_s": 4.67, "mean_sound_speed_km_per_s": 5.15, "debye_temperature_K": 655, "minimum_lattice_thermal_conductivity_W_per_m_K": 1.7}, "ground_state": {"method": "r²SCAN", "program": "dft", "energy_above_hull_meV_per_atom": 50, "magnetic_order": "none"}, "run_times": {"this_property": ["r²SCAN relaxation in a fixed cell for the elastic constants, 9 runs (10 atoms, 150 k-points): from 7 s (2 steps) to 18 s (5 steps) on 16 vCPUs (AMD EPYC), summing to 1.9 min."]}}